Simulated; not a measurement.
{"material": "amorphous Ni₆₁Si₃₃Ta₆", "nominal_atomic_percent": {"Ni": 61.0, "Si": 33.0, "Ta": 6.0}, "how_its_cells_were_made": "The learned potential PET-MAD-S 1.6 cooled 6 melts of about 100 atoms (starting temperature 1700 to 1900 K) at 18 to 20 K/ps, with its pressure corrected to DFT's, to 45% of their starting temperature, and then to 300 K in a few ps. VASP, in r²SCAN at one k-point, without spin, then relaxed each glass's atoms and volume at 0 K. So fast a quench leaves more disorder than a real glass has, and the composition may really crystallise or unmix.", "cell": "Number 4 of 6. One cell's values scatter about the glass's.", "atoms_in_the_cell": {"Ni": 61, "Si": 33, "Ta": 6}, "structure": {"method": "A learned potential's quench, relaxed in r²SCAN by VASP.", "cubic_cell_side_angstrom": 10.456, "positions_angstrom": {"Ni": [[5.99, 4.66, 1.98], [0.0, 5.12, 8.94], [10.21, 4.09, 1.82], [5.41, 8.13, 7.18], [3.06, 2.14, 6.93], [1.91, 9.51, 9.88], [8.74, 6.8, 9.09], [4.25, 10.43, 7.05], [0.34, 9.15, 3.51], [8.34, 6.33, 4.96], [5.44, 2.59, 3.52], [7.3, 9.53, 1.84], [0.27, 5.41, 5.71], [6.42, 7.83, 4.82], [10.22, 6.53, 0.75], [8.34, 9.19, 9.74], [0.06, 9.5, 6.56], [0.11, 1.41, 6.98], [1.26, 0.06, 1.7], [6.42, 3.81, 6.98], [7.59, 1.96, 8.07], [3.96, 8.73, 5.23], [1.58, 7.97, 1.56], [0.29, 6.47, 3.32], [9.85, 9.01, 1.12], [2.21, 3.35, 1.19], [3.77, 2.8, 9.56], [5.1, 8.85, 3.12], [3.82, 5.09, 0.35], [1.21, 3.67, 7.44], [6.52, 10.2, 8.19], [1.46, 2.1, 9.32], [5.18, 0.79, 10.29], [0.83, 1.83, 3.4], [7.74, 7.31, 0.78], [7.11, 4.29, 4.39], [8.89, 2.34, 4.24], [3.61, 9.65, 1.29], [8.25, 4.21, 8.71], [5.07, 5.94, 4.13], [8.75, 2.63, 0.26], [3.79, 6.53, 6.21], [5.45, 8.26, 0.6], [6.5, 5.83, 8.38], [10.12, 0.51, 9.99], [6.73, 1.82, 1.47], [8.28, 5.67, 2.49], [3.7, 4.3, 2.99], [4.56, 0.62, 4.63], [1.37, 4.24, 3.6], [3.82, 6.9, 2.28], [2.77, 4.37, 5.63], [0.16, 7.24, 7.45], [1.69, 7.77, 5.28], [1.73, 6.68, 9.54], [8.38, 9.2, 4.41], [8.19, 0.52, 6.09], [9.02, 3.47, 6.44], [7.0, 0.65, 3.84], [3.21, 1.36, 2.58], [4.33, 6.84, 8.93]], "Si": [[9.51, 4.52, 4.04], [2.69, 8.91, 3.3], [5.18, 1.85, 7.98], [5.28, 0.42, 2.33], [0.45, 2.08, 0.99], [7.96, 3.38, 2.37], [9.85, 2.74, 8.65], [3.3, 7.67, 0.22], [6.61, 7.95, 9.16], [2.02, 4.34, 9.56], [6.22, 6.06, 6.14], [4.94, 3.97, 5.24], [8.81, 5.66, 7.1], [8.93, 7.85, 2.73], [10.03, 0.43, 4.74], [7.55, 0.77, 10.14], [8.63, 5.03, 0.29], [6.35, 7.05, 2.59], [1.92, 0.38, 7.94], [9.98, 7.75, 5.19], [4.53, 2.88, 1.34], [9.01, 0.05, 8.07], [2.83, 1.05, 0.3], [1.77, 5.61, 1.61], [0.01, 8.29, 9.46], [3.03, 2.48, 4.46], [6.15, 9.86, 5.73], [6.93, 2.26, 5.45], [4.43, 9.41, 9.17], [0.66, 2.97, 5.38], [1.89, 5.82, 7.33], [2.65, 6.14, 4.1], [5.87, 6.01, 0.15]], "Ta": [[2.56, 8.4, 7.56], [4.21, 4.56, 7.83], [9.11, 0.68, 2.19], [8.06, 8.24, 6.97], [2.17, 0.09, 5.32], [6.27, 3.43, 9.9]]}}, "density": {"method": "The volume that VASP's r²SCAN gave after the learned potential's quench.", "known_error": "Against 31 measured amorphous metals it was 3% high on average, and its root-mean-square error in a change was 9%.", "g_per_cm3": 8.12}, "resistivity": {"method": "Calculated by the Kubo–Greenwood formula, in r²SCAN without spin, by our plane-wave PAW DFT code, at 500 eV on a shifted 3×3×3 mesh. The formula's delta function is broadened to a half-width of 0.1 eV at 1/e of its height. The conductivity is averaged over the axes. The structure is VASP's relaxed one, with no thermal motion, so the temperature enters only by the Fermi function. Spin–orbit coupling, localisation beyond the cell, and a real sample's impurities, voids and surfaces are left out.", "known_error": "It narrowly missed our bar on 93 measured amorphous metals with under 40% of Mn, Fe and Co. It was about 10% low on average, and the root-mean-square error of the logarithm was 26% (32% among films), against 53% for one constant. By a split made afterwards, the 71 that are based on transition metals give 21% against 28%, with 83% of clearly different pairs in the right order, where our bar is 85%. All ten that measure over 300 µΩ cm came out at 0.4 to 0.7 of that. Only one of the 93 held nitrogen, and none was a boride or phosphide of an early transition metal.", "at_300_k_microohm_cm": 213.0, "at_other_broadenings_microohm_cm": {"0.05 eV": 253.0, "0.2 eV": 196.0, "0.4 eV": 180.0}, "notes_on_the_results": {"cautions": ["The ten checked alloys that were calculated at over 200 µΩ cm came out at 0.5 to 1.4 of their measured values, and mostly too low."]}}, "density_of_states": {"method": "Our sums over the same levels, in r²SCAN without spin, by our plane-wave PAW DFT code, each broadened by exp(−x²/s²) with s = 0.15 eV, and counting both spins.", "known_error": "It wasn't checked against measurements. A measured Sommerfeld coefficient is larger than the bare one, by the electrons' coupling to vibrations and spins.", "at_the_fermi_level_per_ev_and_atom": 0.43}, "run_times": ["r²SCAN ground state and Kubo–Greenwood sums in our DFT code (100 atoms): 156 s on 16 vCPUs (AMD EPYC)."]}